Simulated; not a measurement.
{"formula": "CaNi4SbAs2", "space_group": "P4/mmm", "property": "plasma frequency and Fermi velocity", "method": {"name": "r²SCAN", "program": "The DFT code and BoltzTraP2 26.3.1", "known_error": "In our tests on 28 metals, its plasma frequencies missed the measured ones by 13% in the median and were mostly too high, most of all in the magnets Fe and FeSn, at 1.7 and 2.6 times the measured."}, "notes": ["BoltzTraP2 interpolated the bands from 160 irreducible k-points. The sums over the Fermi surface are at 300 K, without spin–orbit coupling. The plasma frequency is Drude's, unscreened. All electrons are taken to have one mean free path λ, which isn't calculated. Correlations that make electrons heavier are left out."], "structure": {"cell": {"a": 4.096, "c": 7.718}, "sites": [["Ca", "1a", 0, 0, 0], ["Ni", "4i", 0, 0.5, 0.3099], ["Sb", "1b", 0, 0, 0.5], ["As", "2h", 0.5, 0.5, 0.1686]], "relaxed_in": "r²SCAN", "starting_structure": "a calculated one from the Alexandria database"}, "values": {"plasma_frequency_eV": 4.37, "rms_fermi_velocity_1e5_m_per_s": 4.37, "resistivity_times_mean_free_path_1e-16_ohm_m2": 11.9, "lowest_plasma_frequency_eV": 3.45, "highest_plasma_frequency_eV": 4.76, "resistivity_times_mean_free_path_along_best_axis_1e-16_ohm_m2": 10.2, "resistivity_times_mean_free_path_along_worst_axis_1e-16_ohm_m2": 17.9}, "ground_state": {"method": "r²SCAN", "program": "dft", "energy_above_hull_meV_per_atom": 85, "magnetic_order": "none"}, "notes_on_the_results": {"notes": ["The plasma frequency is 4.76 eV in the ab plane and 3.45 along c, with a root mean square of 4.37. On their own k-mesh, these sums have 0.62 states per eV and atom at the Fermi level.", "The resistivity times λ is 10.2 × 10⁻¹⁶ Ω m² in the ab plane and 17.9 along c, with a harmonic mean of 11.9."]}, "run_times": {"this_property": ["r²SCAN single point with band energies, 2 runs (8 atoms, 384 k-points): 23 s (bands at 65 k-points) and 26 s (bands at 160 k-points) on 4 vCPUs (Intel Xeon).", "r²SCAN single point with band energies (8 atoms, 384 k-points, bands at 320 k-points): 14 s on 16 vCPUs (AMD EPYC).", "BoltzTraP2, band interpolation and Boltzmann transport, 2 runs (8 atoms, 5 bands): 4 s (65 irreducible k-points) and 4 s (160 irreducible k-points) on 4 vCPUs (AMD EPYC).", "Together these used 7.5 vCPU-minutes."]}}